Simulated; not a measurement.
{"formula": "CeSeBr", "space_group": "P2_1/c", "property": "band gap", "method": {"name": "HSE06, without phonons or spin–orbit coupling", "program": "dft", "known_error": "We have no test on such magnets, and in our tests on 44 magnetic insulators of 3d metals HSE06 missed the measured gap by 0.7 eV on average."}, "notes": ["The least direct gap is taken within one spin.", "HSE06's band edges were sought on its k-mesh, at points where the ground state's bands lie at or near their edges, and where its own levels pointed to a narrower gap. So a place that symmetry doesn't fix is usually taken from those bands, and is only rough.", "Coordinates of k are in the reciprocal axes of the conventional cell.", "The remaining notes are on the crystal's structure and ground state.", "r²SCAN leaves the 4f electron of trivalent Ce at the Fermi level, which can make an insulator a metal. A partly filled 4f shell has several states in r²SCAN, and a calculation can end in one that is up to 0.1 eV per atom above the lowest.", "r²SCAN+rVV10 can choose the wrong magnetic order, or give one to a crystal that really has none."], "caution": "The crystal's structure or ground state is in some doubt; see the notes after the results.", "structure": {"cell": {"a": 7.261, "b": 7.183, "c": 7.41, "beta": 102.27}, "sites": [["Ce", "4e", 0.1877, 0.0441, 0.294], ["Se", "4e", 0.0654, 0.7462, 0.514], ["Br", "4e", 0.4482, 0.1912, 0.6457]], "relaxed_in": "r²SCAN+rVV10", "starting_structure": "a calculated one, made by putting other elements into a structure from the Materials Project or the Crystallography Open Database and relaxing it with the learned potential PET-OMat"}, "values": {"band_gap_eV": 3.24, "gap_type": "between opposite spins", "valence_top_at": "near k = (0, 0.46, 0)", "conduction_bottom_at": "zone-boundary point k = (0.5, 0, 0)", "least_direct_gap_eV": 3.28, "least_direct_gap_at": "zone-boundary point k = (0.5, 0, 0)"}, "ground_state": {"method": "r²SCAN+rVV10", "program": "dft", "energy_above_hull_meV_per_atom": 12, "band_gap_eV": 0.9, "magnetic_order": "ferromagnetic", "kind_of_order_is_decided_in_this_method": false}, "notes_on_the_results": {"notes": ["The valence top is in the minority spin, and the conduction bottom in the other.", "The remaining notes are on the crystal's structure and ground state.", "The magnetic order is undecided, since the lowest states are too close to rank with confidence."]}, "run_times": {"this_property": ["HSE06 single point with band energies, 2 runs (12 atoms, 3×3×3 k-mesh, spin-polarised): 12 min (bands at 1 k-point) and 15 min (bands at 12 k-points) on 16 vCPUs (AMD EPYC)."]}}